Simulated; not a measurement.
{"material": "ScAs on 3C-SiC(110)", "family": "contacts to silicon carbide", "design": {"semiconductor": "3C-SiC", "face": "(110)", "contact": "ScAs"}, "name": "ScAs on 3C-SiC(110)", "semiconductor": "3C-SiC", "semiconductor_face": "(110)", "contact": "ScAs", "contact_structure": "rock salt", "contact_space_group": "Fm-3m", "spin": "none, so any magnetic order is left out", "terminating_element": null, "segregated_element": null, "method": "Periodic cells of alternating semiconductor and contact, each with two interfaces and its own orientation of the contact, which takes the strain. The learned potential PET-MAD chose each cell's endings and arrangement. Our DFT code then relaxed all but the semiconductor's middle in r²SCAN (PAW, 480 eV). A barrier joins r²SCAN's Fermi level to the bulk's HSE06 band edges through the electrostatic potential in that middle, with spin–orbit coupling in the valence edge. It and the interface energy are means of the cell's two interfaces. The interface energy is against the bulk semiconductor and the strained contact, whose strain energy is the learned potential's, at the chemical potentials given, which are in the middle of any range that is left free, and against the pure element for any added atoms. That with no reservoir has each cell at the potentials that favour it least, of those that the two crystals allow. A relaxation has settled once its forces are under 0.12 eV/Å and the next step promises under 0.03 eV, or once they are under 0.35 eV/Å and two steps have gained under 0.03 eV.", "check_against_measurements": {"summary": "This method failed its comparison with measurements on such contacts. Against 8 published barriers of cleanly laid or reacted contacts on bare 6H-SiC, it was 0.39 eV off (root mean square), and 0.18 eV too high on average. Seven more, on oxygen-covered 3C-SiC, were 0.71 eV too low. Over all 15, the difference between two contacts was 0.51 eV off, which is worse than the 0.41 eV of predicting none, and had the right sign in only 12 of 23 pairs that differ by 0.2 eV or more. Most compounds, and interface energies, are unchecked. The calculated gaps are 0.11 to 0.14 eV under the measured ones in Hara's thesis (Kyoto University). So these values are this method's, and aren't known to be a real contact's.", "properties": {}}, "notes": ["with one cell, the barrier is that of the arrangement found, and another search could give a different one", "arsenic's chemical potential is against its layers as r²SCAN relaxed them, which lie much further apart than in grey arsenic", "every interface is clean and at 0 K; the search lets the outer 3 to 4 Å of each crystal mix, which for a reactive metal can take up most or all of the contact, as that may be only 11 Å thick", "the search is short and can miss the lowest arrangement, and the barriers have no image lowering or band bending", "the k-mesh is shifted to leave out the zone's centre, so states at a band's very edge aren't sampled; a negative barrier means that the Fermi level lies in the band, and its size is rough", "VASP supplied the band edges' small steps from the k-mesh to the true extrema, and the spin–orbit shift"], "electron_barrier_eV": 0.54, "hole_barrier_eV": 1.68, "hse06_band_gap_eV": 2.22, "interface_energy_J_per_m2": 2.48, "interface_energy_with_no_reservoir_J_per_m2": 3.26, "values_are": "means over the cells", "cells_without_a_result": 0, "barrier_standard_error_eV": 0.27, "barrier_standard_error_is": "from the 0.27 eV by which such a contact's cells usually scatter", "chemical_potentials_against_the_elements_eV": {"Si": -0.36, "C": -0.36, "Sc": -1.61, "As": -1.61}, "cells": [{"contact_face": "(110)", "contact_strains_percent": [-2.6, -2.6], "area_angstrom2": 40.2, "formula": "C40As12Sc14Si42", "electron_barrier_eV": 0.54, "hole_barrier_eV": 1.68, "interface_energy_J_per_m2": 2.48, "k_mesh": [6, 4, 1], "largest_force_eV_per_angstrom": 0.076, "relaxation_settled": true, "thickest_mixed_layer_angstrom": 0.0, "contact_atoms": 26, "contact_atoms_over_3.6_angstrom_from_the_semiconductors": 14, "structure_from_the_learned_potential": {"lattice_angstrom": [[3.079, 4.354, 0.0], [-6.157, 4.354, 0.0], [-0.06, -1.527, 34.639]], "species": ["Sc", "Sc", "As", "As", "Sc", "As", "Sc", "Si", "C", "Si", "C", "C", "Si", "Si", "Si", "Si", "C", "Si", "C", "C", "C", "C", "C", "Si", "Si", "Si", "Si", "C", "Si", "C", "Si", "C", "Si", "C", "Si", "C", "Si", "C", "Si", "C", "Si", "C", "Si", "C", "Si", "C", "Si", "C", "Si", "C", "Si", "C", "Si", "C", "Si", "C", "Si", "C", "Si", "C", "Si", "C", "Si", "C", "Si", "C", "Si", "C", "Si", "C", "Si", "C", "Si", "C", "Si", "Si", "C", "C", "C", "Si", "Si", "C", "Si", "C", "Si", "C", "C", "Si", "Si", "As", "Sc", "Sc", "Sc", "Sc", "As", "As", "Sc", "Sc", "As", "As", "Sc", "Sc", "As", "As", "Sc", "Sc", "As", "As"], "cartesian_positions_angstrom": [[-1.407, 2.302, -14.137], [-4.505, 4.368, -14.117], [-3.086, 6.62, -13.966], [0.191, 4.437, -13.942], [-1.481, 5.545, -12.198], [-3.02, 3.338, -12.039], [1.51, 3.055, -11.888], [-0.992, 2.186, -11.414], [-4.638, 5.536, -10.08], [-6.072, 4.327, -10.048], [1.558, 5.376, -10.024], [-1.55, 5.433, -9.995], [-3.127, 4.492, -9.938], [-0.076, 4.344, -9.926], [1.547, 2.185, -8.508], [-1.539, 6.529, -8.499], [-3.083, 3.26, -8.504], [-1.551, 2.154, -8.465], [-3.061, 7.619, -8.471], [-0.011, 3.24, -8.429], [-4.611, 5.448, -6.947], [-1.538, 5.447, -6.933], [1.533, 5.432, -6.93], [0.01, 0.002, -6.939], [-3.076, 4.357, -6.935], [-0.01, 4.352, -6.906], [-1.541, 6.532, -5.391], [-3.077, 3.266, -5.396], [-4.614, 6.529, -5.395], [-3.078, 7.624, -5.391], [-1.54, 2.175, -5.387], [-0.001, 3.26, -5.38], [-3.079, 4.354, -3.848], [-1.539, 5.442, -3.848], [-6.157, 4.354, -3.848], [-4.618, 5.442, -3.848], [0.0, 4.354, -3.848], [-1.539, 1.088, -3.848], [-1.539, 6.531, -2.309], [-3.079, 3.265, -2.309], [-4.618, 6.531, -2.309], [-3.079, 7.619, -2.309], [-1.539, 2.177, -2.309], [0.0, 3.265, -2.309], [-3.079, 4.354, -0.77], [-1.539, 5.442, -0.77], [-6.157, 4.354, -0.77], [-4.618, 5.442, -0.77], [0.0, 4.354, -0.77], [-1.539, 1.088, -0.77], [-1.539, 6.531, 0.77], [-3.079, 3.265, 0.77], [-4.618, 6.531, 0.77], [-3.079, 7.619, 0.77], [-1.539, 2.177, 0.77], [0.0, 3.265, 0.77], [-3.079, 4.354, 2.309], [-1.539, 5.442, 2.309], [-6.157, 4.354, 2.309], [-4.618, 5.442, 2.309], [0.0, 4.354, 2.309], [-1.539, 1.088, 2.309], [-1.539, 6.531, 3.848], [-3.079, 3.265, 3.848], [-4.618, 6.531, 3.848], [-3.079, 7.619, 3.848], [-1.539, 2.177, 3.848], [0.0, 3.265, 3.848], [-3.082, 4.361, 5.383], [-1.535, 5.444, 5.401], [-6.154, 4.355, 5.383], [-4.618, 5.45, 5.395], [-0.002, 4.346, 5.39], [-1.545, 1.079, 5.382], [-1.563, 2.175, 6.912], [-1.517, 6.54, 6.937], [-3.074, 3.284, 6.923], [-0.016, 3.234, 6.925], [-3.068, 7.6, 6.94], [1.542, 2.167, 6.97], [0.02, 0.097, 8.366], [1.508, 5.381, 8.38], [-3.089, 4.396, 8.458], [-4.612, 5.459, 8.492], [0.006, 4.276, 8.49], [-1.536, 5.45, 8.501], [-2.942, 3.286, 9.912], [-1.31, 6.588, 10.022], [-1.878, 1.746, 10.085], [-3.166, 7.98, 10.606], [1.158, 1.733, 10.655], [-1.318, 4.194, 11.037], [1.633, 5.07, 12.733], [-1.512, 7.233, 12.745], [-3.143, 5.1, 12.793], [0.081, 2.909, 12.873], [-4.561, 6.165, 14.777], [-1.544, 4.008, 14.719], [0.048, 6.152, 14.667], [-3.03, 8.344, 14.692], [1.578, 5.074, 16.659], [-1.499, 7.25, 16.653], [-3.029, 5.068, 16.733], [0.013, 2.915, 16.708], [-1.491, 3.975, 18.689], [-4.601, 6.181, 18.653], [-3.024, 8.331, 18.657], [0.028, 6.166, 18.643]]}, "structure_relaxed_in_r2scan": {"lattice_angstrom": [[3.079, 4.354, 0.0], [-6.157, 4.354, 0.0], [-0.02, -1.54, 34.636]], "species": ["Sc", "Sc", "As", "As", "Sc", "As", "Sc", "Si", "C", "Si", "C", "C", "Si", "Si", "Si", "Si", "C", "Si", "C", "C", "C", "C", "C", "Si", "Si", "Si", "Si", "C", "Si", "C", "Si", "C", "Si", "C", "Si", "C", "Si", "C", "Si", "C", "Si", "C", "Si", "C", "Si", "C", "Si", "C", "Si", "C", "Si", "C", "Si", "C", "Si", "C", "Si", "C", "Si", "C", "Si", "C", "Si", "C", "Si", "C", "Si", "C", "Si", "C", "Si", "C", "Si", "C", "Si", "Si", "C", "C", "C", "Si", "Si", "C", "Si", "C", "Si", "C", "C", "Si", "Si", "As", "Sc", "Sc", "Sc", "Sc", "As", "As", "Sc", "Sc", "As", "As", "Sc", "Sc", "As", "As", "Sc", "Sc", "As", "As"], "cartesian_positions_angstrom": [[-1.481, 2.303, -14.17], [-4.547, 4.372, -14.15], [-3.127, 6.627, -13.978], [0.141, 4.428, -13.922], [-1.525, 5.589, -12.185], [-3.025, 3.345, -12.063], [1.552, 3.081, -11.843], [-0.995, 2.188, -11.446], [-4.612, 5.547, -10.079], [-6.044, 4.325, -10.058], [1.559, 5.362, -10.053], [-1.534, 5.437, -9.974], [-3.106, 4.496, -9.944], [-0.078, 4.349, -9.911], [1.559, 2.183, -8.497], [-1.536, 6.535, -8.487], [-3.076, 3.26, -8.504], [-1.547, 2.145, -8.472], [-3.056, 7.625, -8.462], [-0.002, 3.232, -8.429], [-4.608, 5.446, -6.939], [-1.534, 5.445, -6.929], [1.534, 5.429, -6.933], [0.014, 0.0, -6.937], [-3.072, 4.357, -6.935], [-0.009, 4.346, -6.906], [-1.541, 6.531, -5.39], [-3.076, 3.264, -5.395], [-4.611, 6.529, -5.393], [-3.077, 7.624, -5.388], [-1.54, 2.173, -5.388], [0.0, 3.258, -5.379], [-3.079, 4.354, -3.848], [-1.539, 5.442, -3.848], [-6.157, 4.354, -3.848], [-4.618, 5.442, -3.848], [0.0, 4.354, -3.848], [-1.539, 1.088, -3.848], [-1.539, 6.531, -2.309], [-3.079, 3.265, -2.309], [-4.618, 6.531, -2.309], [-3.079, 7.619, -2.309], [-1.539, 2.177, -2.309], [0.0, 3.265, -2.309], [-3.079, 4.354, -0.77], [-1.539, 5.442, -0.77], [-6.157, 4.354, -0.77], [-4.618, 5.442, -0.77], [0.0, 4.354, -0.77], [-1.539, 1.088, -0.77], [-1.539, 6.531, 0.77], [-3.079, 3.265, 0.77], [-4.618, 6.531, 0.77], [-3.079, 7.619, 0.77], [-1.539, 2.177, 0.77], [0.0, 3.265, 0.77], [-3.079, 4.354, 2.309], [-1.539, 5.442, 2.309], [-6.157, 4.354, 2.309], [-4.618, 5.442, 2.309], [0.0, 4.354, 2.309], [-1.539, 1.088, 2.309], [-1.539, 6.531, 3.848], [-3.079, 3.265, 3.848], [-4.618, 6.531, 3.848], [-3.079, 7.619, 3.848], [-1.539, 2.177, 3.848], [0.0, 3.265, 3.848], [-3.08, 4.363, 5.384], [-1.535, 5.447, 5.4], [-6.153, 4.358, 5.388], [-4.617, 5.451, 5.392], [-0.003, 4.348, 5.392], [-1.544, 1.079, 5.379], [-1.562, 2.174, 6.909], [-1.518, 6.546, 6.939], [-3.071, 3.286, 6.917], [-0.019, 3.233, 6.916], [-3.07, 7.606, 6.944], [1.54, 2.172, 6.965], [0.019, 0.096, 8.381], [1.51, 5.382, 8.376], [-3.082, 4.399, 8.458], [-4.612, 5.461, 8.484], [-0.001, 4.276, 8.481], [-1.538, 5.471, 8.503], [-2.937, 3.283, 9.903], [-1.296, 6.586, 10.042], [-1.868, 1.742, 10.082], [-3.172, 8.0, 10.648], [1.169, 1.742, 10.664], [-1.318, 4.177, 11.02], [1.636, 5.051, 12.736], [-1.525, 7.235, 12.757], [-3.146, 5.101, 12.762], [0.078, 2.9, 12.862], [-4.58, 6.154, 14.771], [-1.549, 4.007, 14.704], [0.042, 6.148, 14.658], [-3.043, 8.332, 14.704], [1.58, 5.068, 16.648], [-1.507, 7.246, 16.638], [-3.035, 5.065, 16.716], [0.008, 2.91, 16.697], [-1.498, 3.974, 18.649], [-4.606, 6.173, 18.633], [-3.033, 8.328, 18.638], [0.02, 6.163, 18.618]]}}], "notes_on_the_results": {"notes": ["the search could add or remove atoms at the chemical potentials given, as if from a reservoir, and the interface energy includes what that gained; had the two crystals been their only source, with pure elements left over, the same cells would give 3.26 J/m², or less if those elements reacted in turn"]}, "run_times": ["structure search with the learned potential PET-MAD (108 atoms): 745 s on 16 vCPUs (AMD EPYC).", "r²SCAN relaxation in our DFT code (108 atoms): 110 s on 16 vCPUs (Intel Xeon).", "r²SCAN single point in our DFT code (108 atoms): 245 s on 16 vCPUs (Intel Xeon)."]}